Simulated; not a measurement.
{"title": "Selective deposition: binding and first reactions of RuO₄ [ruthenium tetroxide] on β-Si₃N₄(0001) with 6.0 Si–H and 6.0 NH per nm²", "notation": "A star marks what is bound to the surface. ·H marks a molecule or ligand that has taken up a hydrogen.", "series": [{"series": "Selective deposition: RuO₄ [ruthenium tetroxide] on each surface", "what_changes": "the surface"}, {"series": "Selective deposition: each precursor on β-Si₃N₄(0001) with 6.0 Si–H and 6.0 NH per nm²", "what_changes": "the precursor"}], "method": {"slab": "The slab was cut from the bulk crystal, with five atomic planes. Its lowest layers are held at the bulk's places, and their cut bonds are capped with H. Its top was annealed with the learned potential PET-MAD-S 1.6, and r²SCAN+rVV10 then chose among several forms. For this record DFT relaxed all but the 60 held atoms of the slab's 141 (Si₄₅N₆₀H₃₆), in a periodic cell of 13.16 by 13.16 Å at 120° (1.50 nm²) that is 25 Å high.", "dft": "Plane-wave PAW DFT, with a cutoff of 540 eV (around which the plane waves fade out), the Γ point alone, Gaussian smearing of 0.01 eV and a dipole correction. Each gas is one molecule in a box, at the same cutoff. Structures were converged on r²SCAN+rVV10's own forces, to 0.03 eV/Å unless a doubt says otherwise, by our optimiser, in which a learned potential only chooses the next point. Each energy is then a single point with a search for lower electronic states, magnetic ones included. The values in HSE06-D3(BJ), optB88-vdW and rev-vdW-DF2 are such single points on r²SCAN+rVV10's structures, and not those methods' own minima or saddles. ωB97M-V was run only where r²SCAN+rVV10 gives the slab a gap of over 1.2 eV in all the states concerned.", "search_for_poses": "Poses of the whole molecule were proposed by the learned potential PET-MAD-S 1.6.0 and another learned potential, from 208 starts and by brief heating. DFT relaxed 7 of the lowest. The bound state is the lowest that stayed whole, of those and of the reactions' own starts, and a lower one may exist.", "search_for_reactions": "The sorts of reaction were chosen by rule, from the molecule's groups and the face's sites. Each was searched with the potential PET-MAD (PET-MAD-S 1.6, learned from r²SCAN without spin), with D3(BJ) added, from many docked starts at a few sites of each kind and from the lowest poses, by climbing from half-made bonds and by driving them. A second search with a learned potential proposed further paths. DFT followed the likeliest paths of the likeliest sorts, going by their tops and by how firmly their products are held. A product is its own path's, and a lower one may lie at another site. A saddle has a negative curvature in DFT, and was followed down on both sides. No barrier was searched for between the gas, the bound state and a path's own start. A lower path, or another reaction altogether, may exist.", "warnings": "The optimiser's points go through the program's interface for dynamics, which can warn of a trajectory's energy whenever the search jumps to an unrelated structure. A real change of electronic state at a given structure shows against its single point, and is then listed as a doubt.", "states": "All of these are r²SCAN+rVV10's, unless a key names another method. An atom's number is its place in the cell, and a bonded neighbour is any atom within about 1.3 times the sum of the covalent radii, which at a saddle can be a mere contact. Energies count from the surface before the step, with any arriving gas far away. An imaginary wavenumber is from DFT's curvature along a direction that the optimiser's model gave, so its size is a lower limit. Atoms' moments are Hirshfeld's. A slab's gap and edges are those of the whole thin slab at its k-points, surface states and underside included, so they aren't the material's own. Where a molecule has no bound empty level, its LUMO is a state of its box. The dipole is the whole cell's, and is positive where its positive end is on top. Lists of vibrations hold the other atoms still, and so can give a smaller imaginary one. Positions are those of the molecule and the atoms that hold it, with the vacuum along +z."}, "known_errors": ["This method's transition states missed our check against measurements: r²SCAN+rVV10 put 18 of 19, mostly of small molecules on silicon and metals, lower against the gas than experiments do, and was off by 0.38 eV on average (76% of their mean size, or 3.7 decades in a rate at 250 °C), and rev-vdW-DF2 by 0.30 eV (59%). A second check judged r²SCAN+rVV10's mean errors by pass marks that we fixed beforehand. Its measurements are mostly of small molecules, and its desorptions mostly of weakly bound ones, near 200 K. The 55 free-energy barriers to desorption from metals were 22% off, mostly too high, which passes, but is no better than guessing one value for all (rev-vdW-DF2 was 30% off, mostly too low, and misses). Without Au and Ag r²SCAN+rVV10's error is 32%, which would miss. The 31 on bare oxides and graphite were 18% off, which passes (rev-vdW-DF2 was 29% off, and misses). The 20 prefactors of desorption were 1.5 decades off, mostly too high, which only just passes, but is no better than guessing one value for all. The 16 free-energy barriers to a first reaction on metals were 26% off, mostly too low, which misses (rev-vdW-DF2 was 26% off, mostly too low, and misses). The 14 free-energy barriers to a layer's decomposition on metals were 51% off, mostly too high, which misses, and is no better than guessing one value for all (rev-vdW-DF2 was 50% off, and misses). The worst was four times too high, in a perfect layer that left its fragments no free site, and 3 more layers gave no value. The 10 chances that a precursor reacts at a collision were 4.2 decades off, too high in 8, which misses, and is no better than guessing one value for all (rev-vdW-DF2 was 4.0 decades off, too high in 8, and misses). About half of those references are our estimates from the dose that saturates a face, whereas the calculation is for its best site. The 12 chances that H₂ or CH₄ reacts at a collision with a metal were 1.6 decades off, too high in 12, which passes (rev-vdW-DF2 was 1.0 decades off, too high in 10, and passes). The 43 full layers' densities were 27% off, which misses. On metals the outcome was right for 42 of 43 molecules that react on heating, and 18 of 27 that leave whole, which misses. Another 5 of its slowest cases hadn't ended. No rate was checked for a precursor of Mo, Ru or Hf, on a native oxide, or for any precursor on a layer.", "In r²SCAN+rVV10, 39 bound states moved by 0.02 eV on average (1% of the binding), and by 0.2 eV at most. The tops of 34 fastest reactions moved by 0.11 eV (11% of the barrier): four were lower by 0.1 to 0.5 eV, and three were higher, the worst by 0.8 and 1.2 eV. Once a slower reaction's top fell by 0.5 eV, which made it the fastest. Both searches share their potentials and their rules for sites, so they can miss the same path.", "Outside the rates, energies are electronic ones, extrapolated to no smearing, with no zero-point, thermal or entropy terms and no spin–orbit coupling. They hold for this slab and coverage, and the slab's size wasn't varied for this case.", "The face is one ideal slab, without steps, defects or impurities other than any that its description names, and it carries one such molecule in each cell.", "These are calculated steps on ideal slabs, and no forecast of whether or where a film grows, even where the methods agree. A rule that we built on such steps called 22 of 50 published cases of selective deposition rightly (44%), where always saying “no selectivity” gets 25."], "doubts": ["The crystal's own narrow channels run straight through the slab, to its held back.", "Some of these results are doubtful; see the notes after them."], "binding": {"value": {"quantity": "adsorption energy, which is negative where it binds. With its sign turned it's the barrier to desorption, if none lies in the way of adsorption", "eV": {"r²SCAN+rVV10": -0.55, "HSE06-D3(BJ)": -0.53, "optB88-vdW": -0.57, "rev-vdW-DF2": -0.46}, "agreement": "The slab's 4 methods with dispersion agree on the sign, and span 0.11 eV, or 20% of r²SCAN+rVV10's value."}, "relaxed_poses_above_the_lowest_in_r²SCAN+rVV10_eV": "0.00 (it reacted), 0.00 (it reacted), 2.64, 2.71, 2.72, 2.72, 2.72. These are the relaxations' own energies, before any search for a lower magnetic state.", "held_by": "no bond or hydrogen bond, going by distances", "shortest_distances_Å": {"its Ru to the face's N": 3.31}, "states": {"the surface alone": {"bonded_neighbours_Å": {"Si92": "H140 1.48, N105 1.71, N95 1.73, N77 1.73", "N95": "Si86 1.73, Si92 1.73, Si89 1.73"}, "bader_charges_e": {"Si92": 3.13, "N95": -2.42}, "gap_eV": {"r²SCAN+rVV10": 4.58, "HSE06-D3(BJ)": 4.99}, "band_edges_from_the_vacuum_eV": {"r²SCAN+rVV10": {"highest_filled": -5.17, "lowest_empty": -0.59}, "HSE06-D3(BJ)": {"highest_filled": -5.73, "lowest_empty": -0.74}}, "dipole_e_Å": -0.03}, "the free molecule": {"bonded_neighbours_Å": {"Ru142": "O146 1.68, O143 1.68, O145 1.68, O144 1.68", "O144": "Ru142 1.68"}, "bader_charges_e": {"Ru142": 2.42, "O144": -0.61}, "homo_lumo_gap_eV": {"r²SCAN+rVV10": 3.5, "HSE06-D3(BJ)": 4.49}}, "the bound molecule": {"bonded_neighbours_Å": {"Si92": "H140 1.48, N105 1.71, N77 1.73, N95 1.73", "N95": "Si89 1.73, Si92 1.73, Si86 1.73", "Ru142": "O145 1.68, O144 1.69, O143 1.69, O146 1.69", "O144": "Ru142 1.69"}, "bader_charges_e": {"Si92": 3.13, "N95": -2.41, "Ru142": 2.4, "O144": -0.65, "sum over the atoms from the gas": -0.17}, "gap_eV": {"r²SCAN+rVV10": 0.02, "HSE06-D3(BJ)": 0.32}, "dipole_e_Å": -0.34}}, "vibrations": {"method": "r²SCAN+rVV10, harmonic, with imaginary wavenumbers written as negative", "moving_atoms": "O4Ru", "zero_point_energy_less_the_reactants_eV": -0.0, "wavenumbers_per_cm": [976, 960, 959, 916, 347, 347, 336, 229, 228, 90, 90, 75, 53, 26, 26]}, "positions_Å": "N77 0.21 12.78 11.53; Si86 1.56 9.79 13.01; Si89 3.90 11.65 13.01; Si92 1.12 12.75 13.01; N95 2.19 11.40 13.16; N105 2.12 14.14 12.95; H140 0.20 12.76 14.17; Ru142 2.19 11.40 16.47; O143 0.73 10.75 15.93; O144 2.36 12.99 15.92; O145 2.20 11.41 18.16; O146 3.49 10.46 15.93"}, "reactions": [{"sort": "addition of the face's Si–H to its oxo ligand", "equation": "Si–H* + RuO₄ → Si–(RuO₄·H)*", "reacting_bonds": {"where_the_path's_search_began": "at a SiH bonded to three N, with that group's own hydrogen", "bonds_to_form": ["H134–O146", "O143–Si86"], "bonds_to_break": ["Si86–H134"]}, "outcome": "One saddle was found on the path. The product has a lower form, which a learned potential found and DFT relaxed, and the way to it wasn't calculated. The reaction energy is that form's.", "values": [{"quantity": "barrier, from the bound molecule to the highest saddle", "eV": {"r²SCAN+rVV10": 0.37, "HSE06-D3(BJ)": 0.27, "optB88-vdW": 0.33, "rev-vdW-DF2": 0.29}, "agreement": "The slab's 4 methods with dispersion span 0.10 eV, or 27% of r²SCAN+rVV10's value."}, {"quantity": "energy of the highest saddle, from the reactants apart", "eV": {"r²SCAN+rVV10": -0.18, "HSE06-D3(BJ)": -0.26, "optB88-vdW": -0.25, "rev-vdW-DF2": -0.18}, "agreement": "The slab's 4 methods with dispersion agree on the sign, and span 0.08 eV, or 44% of r²SCAN+rVV10's value."}, {"quantity": "reaction energy with all the products on the surface, from the reactants apart", "eV": {"r²SCAN+rVV10": -3.35, "HSE06-D3(BJ)": -4.14, "optB88-vdW": -2.99, "rev-vdW-DF2": -2.87}, "agreement": "The slab's 4 methods with dispersion agree on the sign, and span 1.27 eV, or 38% of r²SCAN+rVV10's value."}], "states": [{"state": "the path's start", "is": "a minimum", "energy_eV": -0.43, "lengths_Å": {"H134–O146": 2.82, "O143–Si86": 3.88, "Si86–H134": 1.48}, "bonded_neighbours_Å": {"Si86": "H134 1.48, N97 1.71, N95 1.73, N80 1.73", "H134": "Si86 1.48", "O143": "Ru142 1.69", "O146": "Ru142 1.70"}, "bader_charges_e": {"Si86": 3.13, "H134": -0.7, "O143": -0.63, "O146": -0.72, "sum over the atoms from the gas": -0.22}, "gap_eV": {"r²SCAN+rVV10": 0.04, "HSE06-D3(BJ)": 0.14}, "dipole_e_Å": -0.41}, {"state": "the saddle", "is": "a saddle", "energy_eV": -0.18, "lengths_Å": {"H134–O146": 1.56, "O143–Si86": 2.59, "Si86–H134": 1.58}, "angles_deg": {"Si86–H134–O146": 161, "H134–Si86–O143": 52}, "imaginary_wavenumber_per_cm": 330, "bonded_neighbours_Å": {"Si86": "H134 1.58, N97 1.70, N95 1.72, N80 1.73", "H134": "Si86 1.58", "O143": "Ru142 1.72", "O146": "Ru142 1.73"}, "bader_charges_e": {"Si86": 3.08, "H134": -0.4, "O143": -0.69, "O146": -0.7, "sum over the atoms from the gas": -0.4}, "gap_eV": {"r²SCAN+rVV10": 0.27, "HSE06-D3(BJ)": 1.08}, "dipole_e_Å": -0.41}, {"state": "the path's end", "is": "a minimum", "energy_eV": -3.17, "lengths_Å": {"H134–O146": 0.98, "O143–Si86": 1.65, "Si86–H134": 3.52}, "bonded_neighbours_Å": {"Si86": "O143 1.65, N97 1.70, N95 1.71, N80 1.73", "H134": "O146 0.98", "O143": "Si86 1.65, Ru142 1.89", "O146": "H134 0.98, Ru142 1.87"}, "bader_charges_e": {"Si86": 3.25, "H134": 0.59, "O143": -1.32, "O146": -0.96, "sum over the atoms from the gas": -1.51}, "gap_eV": {"r²SCAN+rVV10": 0.35, "HSE06-D3(BJ)": 1.2}, "dipole_e_Å": -0.35}, {"state": "the settled product", "bonded_neighbours_Å": {"Si86": "O143 1.67, N97 1.70, N80 1.72, N95 1.73", "H134": "O146 0.97", "O143": "Si86 1.67, Ru142 1.89", "O146": "H134 0.97, Ru142 1.87"}, "bader_charges_e": {"Si86": 3.24, "H134": 0.57, "O143": -1.27, "O146": -0.93}, "gap_eV": {"r²SCAN+rVV10": 0.58, "HSE06-D3(BJ)": 1.47}, "dipole_e_Å": -0.43}], "vibrations_at_its_top": {"method": "r²SCAN+rVV10, harmonic, with imaginary wavenumbers written as negative", "moving_atoms": "HO4Ru", "zero_point_energy_less_the_reactants_eV": -0.05, "wavenumbers_per_cm": [1435, 1022, 977, 965, 906, 871, 677, 367, 324, 322, 315, 181, 121, 107, 52, 28, 11, -299]}, "positions_Å": {"the saddle": "N80 1.98 8.99 11.53; Si86 1.55 9.81 12.98; N95 2.20 11.39 13.15; N97 -0.15 9.94 12.95; H134 2.23 8.91 14.10; Ru142 2.29 9.16 16.56; O143 1.07 9.80 15.53; O144 3.16 10.40 17.29; O145 1.65 7.99 17.58; O146 3.18 8.46 15.24", "the settled product": "N80 1.98 8.99 11.55; Si86 1.54 9.81 12.98; N95 2.20 11.40 13.19; N97 -0.15 9.98 12.94; H134 1.83 7.74 16.16; Ru142 2.17 10.03 15.90; O143 1.96 8.95 14.36; O144 3.77 10.53 16.01; O145 0.77 10.90 16.20; O146 2.01 8.42 16.83"}}, {"sort": "a reaction in which the face's Si–H bond parts", "equation": "RuO₄ → RuO₄(H)*, with what it took from the face in brackets", "reacting_bonds": {"where_the_path's_search_began": "as in a pose that reacted while it was relaxed", "bonds_to_form": ["O146–Si88", "O144–H136"], "bonds_to_break": ["Si88–H136"]}, "outcome": "One saddle was found on the path.", "doubts": ["Some of these results are doubtful; see the notes after them."], "values": [{"quantity": "barrier, from the bound molecule to the highest saddle", "eV": {"r²SCAN+rVV10": 0.48, "HSE06-D3(BJ)": 0.35, "optB88-vdW": 0.43, "rev-vdW-DF2": 0.4}, "agreement": "The slab's 4 methods with dispersion span 0.13 eV, or 27% of r²SCAN+rVV10's value."}, {"quantity": "energy of the highest saddle, from the reactants apart", "eV": {"r²SCAN+rVV10": -0.07, "HSE06-D3(BJ)": -0.18, "optB88-vdW": -0.14, "rev-vdW-DF2": -0.07}, "agreement": "The slab's 4 methods with dispersion agree on the sign, and span 0.11 eV, about a value near zero."}, {"quantity": "reaction energy with all the products on the surface, from the reactants apart", "eV": {"r²SCAN+rVV10": -3.29, "HSE06-D3(BJ)": -4.08, "optB88-vdW": -2.92, "rev-vdW-DF2": -2.79}, "agreement": "The slab's 4 methods with dispersion agree on the sign, and span 1.29 eV, or 39% of r²SCAN+rVV10's value."}], "notes": ["Where two minima follow each other on the path, the saddle between them wasn't located. They can differ in conformation or in bonding.", "HSE06-D3(BJ)'s values are less sure, since the program warned of the path's start (gap may close)."], "states": [{"state": "the saddle", "is": "a saddle", "energy_eV": -0.07, "lengths_Å": {"O146–Si88": 3.26, "O144–H136": 1.4, "Si88–H136": 1.63}, "angles_deg": {"H136–Si88–O146": 33, "Si88–H136–O144": 148}, "imaginary_wavenumber_per_cm": 735, "bonded_neighbours_Å": {"Si88": "H136 1.63, N100 1.70, N94 1.71, N82 1.71", "H136": "Si88 1.63", "O144": "Ru142 1.74", "O146": "Ru142 1.74"}, "bader_charges_e": {"Si88": 3.02, "H136": -0.28, "O144": -0.68, "O146": -0.75, "sum over the atoms from the gas": -0.5}, "gap_eV": {"r²SCAN+rVV10": 0.53, "HSE06-D3(BJ)": 1.44}, "dipole_e_Å": -0.5}, {"state": "the path's end", "is": "a minimum", "energy_eV": -3.29, "lengths_Å": {"O146–Si88": 1.66, "O144–H136": 0.98, "Si88–H136": 2.63}, "bonded_neighbours_Å": {"Si88": "O146 1.66, N94 1.71, N100 1.72, N82 1.72", "H136": "O144 0.98", "O144": "H136 0.98, Ru142 1.86", "O146": "Si88 1.66, Ru142 1.88"}, "bader_charges_e": {"Si88": 3.24, "H136": 0.58, "O144": -0.95, "O146": -1.3, "sum over the atoms from the gas": -1.51}, "gap_eV": {"r²SCAN+rVV10": 0.65, "HSE06-D3(BJ)": 1.52}, "dipole_e_Å": -0.43}], "notes_on_the_results": {"doubts": ["A lower electronic state turned up at the path's start, and was relaxed there. The path itself was followed in a higher one."]}}, {"sort": "addition of the face's N–H to its oxo ligand", "equation": "N–H* + RuO₄ → N–RuO₃(OH)*", "reacting_bonds": {"where_the_path's_search_began": "at an NH bonded to two Si, with that group's own hydrogen", "bonds_to_form": ["H129–O144", "Ru142–N105"], "bonds_to_break": ["N105–H129"]}, "outcome": "One saddle was found on the path.", "values": [{"quantity": "barrier, from the bound molecule to the highest saddle", "eV": {"r²SCAN+rVV10": 1.71, "HSE06-D3(BJ)": 1.58, "optB88-vdW": 1.68, "rev-vdW-DF2": 1.72}, "agreement": "The slab's 4 methods with dispersion span 0.14 eV, or 8% of r²SCAN+rVV10's value."}, {"quantity": "energy of the highest saddle, from the reactants apart", "eV": {"r²SCAN+rVV10": 1.15, "HSE06-D3(BJ)": 1.05, "optB88-vdW": 1.1, "rev-vdW-DF2": 1.26}, "agreement": "The slab's 4 methods with dispersion agree on the sign, and span 0.21 eV, or 18% of r²SCAN+rVV10's value."}, {"quantity": "reaction energy with all the products on the surface, from the reactants apart", "eV": {"r²SCAN+rVV10": 0.78, "HSE06-D3(BJ)": 0.99, "optB88-vdW": 0.76, "rev-vdW-DF2": 0.88}, "agreement": "The slab's 4 methods with dispersion agree on the sign, and span 0.23 eV, or 29% of r²SCAN+rVV10's value."}], "notes": ["HSE06-D3(BJ)'s values are less sure, since the program warned of the path's start and the path's end (gap may close, dispersion reference change).", "In HSE06-D3(BJ) the atoms' moments differ much from r²SCAN+rVV10's in the path's end."], "states": [{"state": "the saddle", "is": "a saddle", "energy_eV": 1.15, "lengths_Å": {"H129–O144": 0.98, "Ru142–N105": 2.73, "N105–H129": 2.03}, "angles_deg": {"N105–H129–O144": 131, "H129–N105–Ru142": 55}, "imaginary_wavenumber_per_cm": 30, "bonded_neighbours_Å": {"N105": "Si92 1.71, Si69 1.72", "H129": "O144 0.98", "Ru142": "O143 1.68, O146 1.70, O145 1.71, O144 1.86", "O144": "H129 0.98, Ru142 1.86"}, "bader_charges_e": {"N105": -1.97, "H129": 0.6, "Ru142": 2.26, "O144": -0.95, "sum over the atoms from the gas": -0.62}, "moments_muB": {"cell": 0.0, "Ru142": 0.41, "O145": 0.41, "N105": -0.34}, "gap_eV": {"r²SCAN+rVV10": 0.23, "HSE06-D3(BJ)": 0.81}, "dipole_e_Å": -0.72}, {"state": "the path's end", "is": "a minimum", "energy_eV": 0.78, "lengths_Å": {"H129–O144": 0.97, "Ru142–N105": 2.08, "N105–H129": 2.29}, "bonded_neighbours_Å": {"N105": "Si92 1.74, Si69 1.74, Ru142 2.08", "H129": "O144 0.97", "Ru142": "O143 1.68, O145 1.70, O146 1.72, O144 1.96, N105 2.08", "O144": "H129 0.97, Ru142 1.96"}, "bader_charges_e": {"N105": -1.98, "H129": 0.57, "Ru142": 2.34, "O144": -0.98, "sum over the atoms from the gas": -0.47}, "gap_eV": {"r²SCAN+rVV10": 0.28, "HSE06-D3(BJ)": 1.01}, "dipole_e_Å": -0.63}]}], "rates": {"about": "Rates are by transition-state theory, from each named method's energies on r²SCAN+rVV10's structures, with a value for each temperature. The spread is the range of the methods' logarithms. rev-vdW-DF2 and optB88-vdW are close kin, so their agreement shows little. Gases are ideal, with their translation, rigid rotation, symmetry number and spin. Calculated vibrations are r²SCAN+rVV10's harmonic ones, of the whole molecule and of the surface's light atoms that it engages. A small imaginary one counts as real, and any under 50 cm⁻¹ is raised to that. Estimated vibrations come from a rule of ours, which turns a gas's rigid motions into soft vibrations and is fitted to calculated ones, so their prefactors are only typical ones. On 919 calculated states, most of them outside that fit, it misses the free energy's thermal part by 12% on average (about 13-fold in a rate at 280 °C), and by far more with bulky ligands, so it's shifted to match a like calculated state where there is one. Every site is taken to cover 0.2 nm², to match the calculated one, to ignore its neighbours and to trap each molecule that strikes it while it's empty. Desorption follows from that by detailed balance. “At once” marks a constant over kT/h, about 10¹³ s⁻¹, where this theory fails and no spread is given. A reaction's rate is how fast an unreacted site is converted for good, if that were its only reaction. A product can fall back until its by-product leaves, or until a further step uses it up, which is assumed to take a second. Only the time that a site spends unreacted is counted, so a rate can exceed that step's. The rate includes the wait for a molecule, so it can't exceed the collisions, and methods that all reach that limit may still differ on the barrier. Tunnelling, other conformers and a weakly bound molecule's free gliding are left out, so the spread isn't the whole error. These are single steps on an ideal face, and not rates of growth.", "celsius": [150, 250, 350, 450], "gas_pressure_Pa": 10, "log10_collisions_with_a_site_per_second": [4.3, 4.3, 4.2, 4.2], "the_whole_molecule": {"vibrations": "calculated", "entropy_of_adsorption_J_per_mol_K_at_250_C_and_1_bar": -136, "desorption": {"log10_prefactor_per_second_at_250_C": 15.1, "arrhenius_activation_energy_eV_at_250_C": {"r²SCAN+rVV10": 0.45, "rev-vdW-DF2": 0.36, "optB88-vdW": 0.47, "HSE06-D3(BJ)": 0.42}, "log10_rate_constant_per_second": {"r²SCAN+rVV10": [9.8, 10.8, 11.5, 11.9], "rev-vdW-DF2": [10.8, 11.7, 12.2, 12.6], "optB88-vdW": [9.5, 10.6, 11.3, 11.8], "HSE06-D3(BJ)": [10.0, 11.0, 11.7, 12.1], "spread": [1.3, 1.1, 0.9, 0.8]}}, "log10_share_of_sites_taken_if_it_did_not_react": {"r²SCAN+rVV10": [-5.5, -6.5, -7.3, -7.8], "rev-vdW-DF2": [-6.5, -7.4, -8.0, -8.4], "optB88-vdW": [-5.2, -6.3, -7.1, -7.6], "HSE06-D3(BJ)": [-5.7, -6.8, -7.5, -7.9], "spread": [1.3, 1.1, 0.9, 0.8]}}, "reactions": [{"equation": "Si–H* + RuO₄ → Si–(RuO₄·H)*", "vibrations": "calculated", "over_its_transition_state_from_the_bound_molecule": {"log10_prefactor_per_second_at_250_C": 12.2, "arrhenius_activation_energy_eV_at_250_C": {"r²SCAN+rVV10": 0.33, "rev-vdW-DF2": 0.24, "optB88-vdW": 0.28, "HSE06-D3(BJ)": 0.22}, "log10_rate_constant_per_second": {"r²SCAN+rVV10": [8.3, 9.1, 9.6, 10.0], "rev-vdW-DF2": [9.4, 9.9, 10.3, 10.5], "optB88-vdW": [8.9, 9.5, 9.9, 10.3], "HSE06-D3(BJ)": [9.6, 10.1, 10.4, 10.7], "spread": [1.3, 1.0, 0.8, 0.7]}}, "log10_reverse_rate_constant_per_second": {"r²SCAN+rVV10": [-23.3, -16.4, -11.7, -8.3], "rev-vdW-DF2": [-17.7, -11.8, -7.9, -5.0], "optB88-vdW": [-18.3, -12.4, -8.3, -5.4], "HSE06-D3(BJ)": [-31.8, -23.3, -17.5, -13.3], "spread": [14.1, 11.5, 9.6, 8.3]}, "log10_chance_that_a_colliding_molecule_reacts_before_it_leaves": {"r²SCAN+rVV10": [-1.4, -1.7, -1.9, -2.0], "rev-vdW-DF2": [-1.5, -1.8, -1.9, -2.0], "optB88-vdW": [-0.7, -1.1, -1.4, -1.6], "HSE06-D3(BJ)": [-0.6, -1.0, -1.3, -1.5], "spread": [0.9, 0.8, 0.6, 0.5]}, "log10_rate_per_site_per_second_if_it_were_the_only_reaction": {"r²SCAN+rVV10": [2.9, 2.5, 2.3, 2.2], "rev-vdW-DF2": [2.8, 2.5, 2.3, 2.2], "optB88-vdW": [3.6, 3.1, 2.8, 2.6], "HSE06-D3(BJ)": [3.7, 3.2, 2.9, 2.7], "spread": [0.9, 0.7, 0.6, 0.5]}}, {"equation": "RuO₄ → RuO₄(H)*, with what it took from the face in brackets", "vibrations": "calculated and estimated", "over_its_transition_state_from_the_bound_molecule": {"log10_prefactor_per_second_at_250_C": 12.4, "log10_rate_constant_per_second": {"r²SCAN+rVV10": [7.5, 8.4, 9.1, 9.5], "rev-vdW-DF2": [8.4, 9.2, 9.7, 10.1], "optB88-vdW": [8.0, 8.9, 9.4, 9.9], "HSE06-D3(BJ)": [9.0, 9.6, 10.1, 10.4], "spread": [1.5, 1.2, 1.0, 0.9]}}, "log10_rate_per_site_per_second_if_it_were_the_only_reaction": {"r²SCAN+rVV10": [2.0, 1.9, 1.8, 1.8], "rev-vdW-DF2": [1.9, 1.8, 1.7, 1.7], "optB88-vdW": [2.8, 2.5, 2.4, 2.3], "HSE06-D3(BJ)": [3.2, 2.8, 2.6, 2.5], "spread": [1.3, 1.0, 0.9, 0.8]}}, {"equation": "N–H* + RuO₄ → N–RuO₃(OH)*", "note": "By r²SCAN+rVV10 at 150 °C its product mostly falls back, so its rate rests on the assumed further step, and would be higher if that is quicker.", "vibrations": "calculated and estimated", "over_its_transition_state_from_the_bound_molecule": {"log10_prefactor_per_second_at_250_C": 12.2, "log10_rate_constant_per_second": {"r²SCAN+rVV10": [-7.6, -3.8, -1.2, 0.6], "rev-vdW-DF2": [-7.7, -3.9, -1.3, 0.5], "optB88-vdW": [-7.2, -3.5, -1.0, 0.8], "HSE06-D3(BJ)": [-6.0, -2.6, -0.2, 1.5], "spread": [1.7, 1.3, 1.1, 1.0]}}, "log10_rate_per_site_per_second_if_it_were_the_only_reaction": {"r²SCAN+rVV10": [-23.0, -20.8, -19.4, -18.3], "rev-vdW-DF2": [-24.2, -21.8, -20.2, -19.0], "optB88-vdW": [-22.8, -20.7, -19.2, -18.2], "HSE06-D3(BJ)": [-25.4, -22.8, -21.0, -19.7], "spread": [2.6, 2.1, 1.8, 1.5]}}]}, "notes_on_the_results": {"doubts": ["In r²SCAN+rVV10 the bound molecule closes the slab's gap, so part of an electron has probably moved between them, and the binding may depend more than usual on the cell and the functional.", "D3's coefficients for Ru switch near these structures, by a step of about 0.09 eV for each such atom, so HSE06-D3(BJ)'s values are less sure."]}, "run_times": ["placing of the adsorbate's starts, by geometry alone: 3 s on 4 vCPUs (AMD EPYC).", "relaxations with a learned potential, and not DFT, 2 runs (146 atoms): 3 to 25 s each on one shared H100.", "anneals by molecular dynamics, and relaxations with a learned potential, and not DFT, 4 runs (146 atoms): 43 to 72 s each on one shared H100.", "search for poses with the learned potential PET-MAD-S 1.6.0 and D3 (146 atoms): 1,428 s on 16 vCPUs (Intel Xeon).", "r²SCAN+rVV10 relaxation, with the learned potential PET-MAD choosing the steps, 14 runs (141 to 146 atoms): 38 to 1,507 s each on 16 vCPUs (AMD EPYC, Intel Xeon).", "r²SCAN+rVV10 single point, with a search for lower electronic states, 21 runs (141 to 146 atoms): 50 to 4,535 s each on 16 vCPUs (AMD EPYC, Intel Xeon).", "r²SCAN+rVV10 relaxation of a molecule in the DFT code, with the learned potential PET-MAD choosing the steps (5 atoms): 27 s on 8 vCPUs (AMD EPYC).", "r²SCAN+rVV10 single point of a molecule in the DFT code, with a search for lower electronic states (5 atoms): 35 s on 8 vCPUs (AMD EPYC).", "search for the step's paths with the learned potential PET-MAD and D3(BJ), 2 runs (146 atoms): 2,950 to 4,093 s each on 16 vCPUs (AMD EPYC, Intel Xeon).", "first guesses at the step's saddles with the learned potential PET-MAD and D3(BJ), 2 runs (146 atoms): 300 to 520 s each on 16 vCPUs (AMD EPYC).", "searches for saddles and their ends with a learned potential, and not DFT, 6 runs (146 atoms): 5 to 176 s each on one shared H100.", "turning groups about their bonds, with no energies, 2 runs: 2 to 5 s each on 4 vCPUs (AMD EPYC).", "checks of the proposed structures with the learned potential PET-MAD and D3(BJ), 2 runs (146 atoms): 182 to 284 s each on 8 vCPUs (AMD EPYC).", "r²SCAN+rVV10 search for saddles and their ends in the DFT code, with the learned potential PET-MAD choosing the steps, 4 runs (146 atoms): 613 to 3,027 s each on 32 vCPUs (AMD EPYC).", "rev-vdW-DF2 single point, with a search for lower electronic states, 3 runs (141 to 146 atoms): 30 to 309 s each on 16 vCPUs (AMD EPYC, Intel Xeon).", "optB88-vdW single point, with a search for lower electronic states, 3 runs (141 to 146 atoms): 36 to 942 s each on 16 vCPUs (AMD EPYC, Intel Xeon).", "HSE06-D3(BJ) single point, with a search for lower electronic states, 3 runs (141 to 146 atoms): 225 to 870 s each on 16 vCPUs (AMD EPYC, Intel Xeon).", "rev-vdW-DF2 single point of a molecule in the DFT code, with a search for lower electronic states (5 atoms): 14 s on 8 vCPUs (AMD EPYC).", "optB88-vdW single point of a molecule in the DFT code, with a search for lower electronic states (5 atoms): 13 s on 8 vCPUs (AMD EPYC).", "HSE06-D3(BJ) single point of a molecule in the DFT code, with a search for lower electronic states (5 atoms): 16 s on 8 vCPUs (AMD EPYC).", "rev-vdW-DF2 single points on 3 structures in the DFT code, with a search for lower electronic states, 3 runs (146 atoms): 230 to 309 s each on 16 vCPUs (AMD EPYC).", "optB88-vdW single points on 3 structures in the DFT code, with a search for lower electronic states, 3 runs (146 atoms): 317 to 1,222 s each on 16 vCPUs (AMD EPYC, Intel Xeon).", "HSE06-D3(BJ) single points on 3 structures in the DFT code, with a search for lower electronic states, 3 runs (146 atoms): 1,174 to 2,876 s each on 16 vCPUs (AMD EPYC, Intel Xeon).", "r²SCAN+rVV10 force constants by finite differences in the DFT code, 7 runs (141 to 146 atoms): 80 to 1,533 s each on 16 vCPUs (AMD EPYC, Intel Xeon).", "r²SCAN+rVV10 force constants by finite differences in the DFT code (5 atoms): 96 s on 8 vCPUs (AMD EPYC)."]}